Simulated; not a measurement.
{"formula": "LiMg(NH3)2(BH4)3", "space_group": "P6_3/m", "property": "surface energy and band edges", "of": {"face": "(0 0 0 1)", "terminations": ["3 H, with MgH6B3 at 1.01 Å beneath it as cut", "3 H, with N at 0.39 Å beneath it as cut"]}, "method": {"name": "r²SCAN on a slab", "program": "dft"}, "notes": ["The cut breaks 5.7 Li–H (1.98 Å) and 1.9 Mg–N (2.12 Å) bonds per nm², for the two new faces together.", "The slab's two sides differ, so its energy and stress are their means, and any pair of numbers is in the order of the terminations.", "The slab is bare and stoichiometric. A learned potential (PET-OMat) chose its cut.", "The remaining notes are on the crystal's structure and ground state.", "The gap in r²SCAN is typically 20 to 30% too narrow, by our tests."], "caution": "Some of these results are doubtful; see the notes after them.", "structure": {"cell": {"a": 7.778, "c": 7.845}, "sites": [["Li", "2b", 0, 0, 0], ["Mg", "2c", "1/3", "2/3", 0.25], ["B", "6h", 0.0567, 0.3061, 0.25], ["N", "4f", "1/3", "2/3", 0.5205], ["H", "6h", 0.0313, 0.4496, 0.25], ["H", "6h", 0.1247, 0.7674, 0.25], ["H", "12i", 0.0221, 0.7881, 0.6216], ["H", "12i", 0.227, 0.6921, 0.5698]], "relaxed_in": "r²SCAN", "starting_structure": "a calculated one from the Open Quantum Materials Database", "slab": {"atoms": 150, "thickness_A": 23.5, "surface_cell": {"a": 7.78, "b": 7.78, "gamma": 120.0}}}, "values": {"mean_surface_energy_J_per_m2": null, "ionisation_energy_eV": null, "electron_affinity_eV": null}, "ground_state": {"method": "r²SCAN", "program": "dft", "energy_above_hull_meV_per_atom": 0, "magnetic_order": "none"}, "notes_on_the_results": {"notes": ["As cut, the slab has an electric field inside, from a polar cut or from charge that passes between its sides, and it wasn't relaxed. Another termination of this face needn't have one. Such a field tilts a slab's levels, and makes its energy depend on its thickness. So its figures are unreliable, and none is given as a value.", "The remaining notes are on the crystal's structure and ground state.", "The crystal's relaxation began in space group P6_3 with 50 atoms in the primitive cell, and ended within 0.03 Å of the higher symmetry of space group P6_3/m."], "on_the_method": {"known_error": "None applies, since it gives no value."}}, "run_times": {"this_property": ["The learned potential PET-OMat, first guess at the structure, which DFT may not use (50 atoms): 19 s on 4 vCPUs (AMD EPYC).", "The learned potential PET-OMat, screening and relaxations of candidate slabs, 7 runs: from 7 s (at most 128 atoms) to 19 min (at most 200 atoms, 5 faces) on 16 vCPUs (AMD EPYC), summing to 53 min.", "r²SCAN relaxation in a fixed cell, 4 runs (cell with vacuum): from 45 s (100 atoms, 9 k-points, 8 steps) to 3.4 min (300 atoms, 6 k-points, 10 steps) on 16 vCPUs (AMD EPYC), summing to 8.1 min.", "r²SCAN single point, 20 runs: from 9 s (50 atoms, 28 k-points) to 4.9 min (250 atoms, 25 k-points, cell with vacuum) on 16 vCPUs (AMD EPYC), summing to 21 min.", "r²SCAN single point, 4 runs (50 atoms): from 14 s (36 k-points) to 37 s (48 k-points) on 4 vCPUs (AMD EPYC), summing to 1.7 min.", "r²SCAN single point with band energies, 2 runs (cell with vacuum): 42 s (150 atoms, 9 k-points, bands at 16 k-points) and 3.4 min (300 atoms, 6 k-points, bands at 17 k-points) on 16 vCPUs (AMD EPYC).", "r²SCAN single point with band energies (50 atoms, 3×3×3 k-mesh, bands at 1 k-point): 11 s on 4 vCPUs (AMD EPYC).", "HSE06 single point, 2 runs: 21 s (50 atoms, 3×3×3 k-mesh) and 45 s (100 atoms, 4 k-points, cell with vacuum) on 16 vCPUs (AMD EPYC).", "Together these used 23 vCPU-hours.", "These runs were for 8 cuts of its faces together."]}}